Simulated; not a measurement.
{"formula": "Rb2BaSrBr6", "space_group": "P2_1/c", "property": "refractive index and optical absorption", "method": {"name": "r²SCAN+rVV10 by independent particles, moved to HSE06's gap, without excitons, local fields, phonons or spin–orbit coupling", "program": "dft", "known_error": "In our tests on 54 crystals with direct gaps over 1.2 eV, it missed the refractive index measured below the gap by 3% on average, while Abbe numbers were about a quarter too high, and absorption near the edge was often only half the measured."}, "notes": ["The onsets rest on HSE06's gap, which is too narrow in such halides, and leave out excitons, which lower a real edge and so take back part of that error. In our tests on five, that gap lay from 1.5 eV under the measured edge of absorption to 0.3 above it.", "The remaining notes are on the crystal's structure and ground state.", "The gap of a halide in r²SCAN+rVV10 is typically 25 to 35% too narrow, by our tests."], "caution": "Some of these results are doubtful; see the notes after them.", "structure": {"cell": {"a": 7.895, "b": 8.618, "c": 13.97, "beta": 124.15}, "sites": [["Rb", "4e", 0.2848, 0.0871, 0.7509], ["Ba", "2a", 0, 0, 0], ["Sr", "2d", 0.5, 0, 0.5], ["Br", "4e", 0.1271, 0.0471, 0.2576], ["Br", "4e", 0.2517, 0.6851, 0.0635], ["Br", "4e", 0.3921, 0.1984, 0.0661]], "relaxed_in": "r²SCAN+rVV10", "starting_structure": "a calculated one from the Alexandria database"}, "values": {"refractive_index_at_long_wavelengths": 1.68, "electronic_permittivity": 2.82, "refractive_index_at_589_nm": 1.71, "birefringence_at_long_wavelengths": 0.007, "birefringence_at_589_nm": 0.008, "abbe_number": 36, "onset_of_direct_absorption_at_1_per_μm_eV": 5.84, "onset_above_band_gap_eV": 0.07, "onset_of_direct_absorption_at_10_per_μm_eV": 6.57, "direct_absorption_at_589_nm_per_μm": 0, "efficiency_of_an_ideal_solar_cell_0.5_μm_thick_by_direct_absorption_percent": 0.0}, "ground_state": {"method": "r²SCAN+rVV10", "program": "dft", "energy_above_hull_meV_per_atom": 50, "magnetic_order": "none"}, "notes_on_the_results": {"notes": ["Every transition is moved up by 0.61 eV, which makes the least direct gap 5.77 eV, as in HSE06. That is also its band gap.", "The transition across r²SCAN+rVV10's least direct gap, at Γ, is allowed: its Kane energy 2|p|²/m is 2.49 eV, as a mean over polarisations. Another strong transition lies only 0.08 eV higher, and isn't counted.", "Some polarisation reaches 1 per μm at 5.78 eV, and at 5.87 eV all of them do, a spread of 0.08 eV. The first polarisation lies nearly perpendicular to the ab plane and the last along b, 90° apart.", "Up to 13 eV, the mean ε₂, smoothed by 0.1 eV, has peaks of 3.8 at 7.0 eV, 4.7 at 7.8 eV and 4.3 at 8.4 eV.", "Spin–orbit coupling, which is left out, narrows the least direct gap by 0.16 eV, and may move the onsets by as much."]}, "run_times": {"this_property": ["HSE06 single point with band energies (20 atoms, 8 k-points, bands at 5 k-points): 21 s on 32 vCPUs (Intel Xeon).", "r²SCAN+rVV10 single point with independent-particle optics (20 atoms, 24 k-points, 12-point k-mesh for the optics, 231 bands, k·p interpolation between the k-points): 51 s on 16 vCPUs (Intel Xeon).", "r²SCAN+rVV10 single point with independent-particle optics (20 atoms, 24 k-points, 1 k-point for the optics, 89 empty bands): 28 s on 16 vCPUs (Intel Xeon).", "Together these used 32 vCPU-minutes."]}}